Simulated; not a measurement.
{"property": "binding energies and charge levels of a defect pair", "host": "zinc-blende GaAs", "formula": "GaAs", "space_group": "F-43m", "defect": "Sn on a site of Ga next to Sn on a site of Ga", "symbol": "Sn_Ga–Sn_Ga", "method": "The defects' values and the gaps are calculated by DFT, and not measured. The main ones are the hybrid HSE06's, with r²SCAN's beside them where those were obtained. The program is the DFT code, a plane-wave PAW code, at 420 eV, with one mean-value k-point in each supercell. In every functional the cell is held at r²SCAN's lattice, and the host's sites and the distances between them are r²SCAN's. At each charge r²SCAN relaxed many starts in the small cell (sites, bonds made or broken, spins and random moves), and the best of those in the main cell. HSE06 then relaxed the best few at the charges that might be stable, with further starts where a carrier might settle on one atom. In the main cell the lowest states' energies add r²SCAN's change from that k-point to a 2×2×2 mesh. Charged cells have Kumagai and Oba's correction (Phys. Rev. B 89, 195205), by our own code, with the static permittivity. Band edges are the perfect crystal's in the same functional, a hybrid's from a coarse mesh plus r²SCAN's change to a fine one, and they aren't shifted to the measured gap. As a check of the size, r²SCAN's lowest structures were relaxed again in the large cell. There is no spin–orbit coupling, dispersion term or vibrational energy. Each run's spin is collinear and fixed. Open shells with no net spin were tried only on dangling bonds in a covalent crystal, or where some moments had turned over by themselves. Holes on separate anions were mostly tried only with parallel spins, so their net spin is undecided.", "known_error": "Against 60 measured levels of pairs, most of them in Si and none a deep one in an oxide, this method's HSE06 missed by 0.09 eV on average and by at most 0.42, so close levels or spins may be in the wrong order, and 14 of the 60 came out metastable or at or beyond a band's edge. Against 18 measured binding energies HSE06 missed by 0.21 eV on average and by at most 0.74, nearly always binding too strongly. Other functionals' values weren't checked against measurements. Levels in wide-gap oxides and nitrides are probably less sure, since they move with the share of exact exchange. The large cell moved about 95% of r²SCAN's levels and bindings by 0.09 eV or less, though it tends to move a layered host's further. Searching 61 defects again, with three times the random moves, found a lower state in HSE06 for 5 of them, by 0.2 to 0.5 eV, and at 7 of 183 stable charges.", "definitions": "The two parts are nearest neighbours of their kinds of site, and an interstitial lies beside its partner or on an atom beside it. A binding energy is the separate parts' energy less the pair's, so it's positive where they attract. At a fixed charge the parts share it in the cheapest way that their counted states allow, which may leave a hole (h⁺) or an electron (e⁻) to the crystal. At a given Fermi level each has its own stable charge, and electrons come and go at that level. A neutral defect is the lowest of its neutral state and its charged ones with their carriers given to the crystal, at the band's edge or self-trapped. Each charge has the lowest sites, shape and spin that were found for it, so a level may join states on unlike sites. Levels are thermodynamic. Stable charges, structures and unlabelled values are HSE06's. A level at or just beyond an edge is of a localised state, and may lie inside the real gap, above all where HSE06's is too narrow. Another functional's values are for the same charges, from its own valence band, and may lie outside its own gap. They're left out where no such state was obtained in it, or its lowest isn't counted. A state isn't counted if a carrier has over 30% of its weight spread on the far half of the atoms, so shallow, hydrogen-like levels are missing, and such a donor or acceptor shows as charged across the gap. Nor is one in which the host breaks down at an extreme charge, by joining its anions with more holes than the parts bring or by further atoms leaving their sites, though most that have a milder charge's shape do count, as do most pairs with v_O at +2. Such states weren't searched in full. A state's energy is its cell's less the perfect cell's, with its electrons exchanged at the valence band's top and no reservoir for its atoms. Its nearest atoms are in Å from its middle. An atom's moment is the spin in its share of the cell, which can be a neighbour's dangling bond's. A small v is a vacancy.", "notes_with_values_in_HSE06_unless_they_name_another_method": [], "band_gap_eV": {"HSE06": 1.35, "r2SCAN": 0.96}, "binding_energies": {"at_fixed_charge": [{"reaction": "Sn_Ga(+1) + Sn_Ga(+1) → Sn_Ga–Sn_Ga(+2)", "binding_eV": {"HSE06": -0.29, "r2SCAN": -0.28, "r2SCAN_in_the_large_cell": -0.28}}], "by_fermi_level_in_HSE06": [{"fermi_level": "the valence band's top", "reaction": "Sn_Ga(+1) + Sn_Ga(+1) → Sn_Ga–Sn_Ga(+2)", "binding_eV": {"HSE06": -0.29}}, {"fermi_level": "mid-gap", "reaction": "Sn_Ga(+1) + Sn_Ga(+1) → Sn_Ga–Sn_Ga(+2)", "binding_eV": {"HSE06": -0.29}}, {"fermi_level": "the conduction band's bottom", "reaction": "Sn_Ga(+1) + Sn_Ga(+1) → Sn_Ga–Sn_Ga(+2)", "binding_eV": {"HSE06": -0.29}}], "between_neutral_defects_in_HSE06": {"binding_eV": {"HSE06": -0.29}, "with_their_carriers_in_the_crystal": ["Sn_Ga–Sn_Ga(+2)", "Sn_Ga(+1)"]}, "further_apart_in_r2SCAN": {"charge": 2, "about": "Some pairings beyond nearest neighbours, on the nearest pair's kinds of site, each relaxed once at its spin, with no search. A negative energy means that it's bound more strongly.", "pairings": [{"sites_apart_Å": 5.67, "energy_above_the_nearest_pair_eV": {"r2SCAN": -0.09}}]}}, "stable_charges_in_HSE06": [2], "charge_transition_levels": [], "parts_alone": {"Sn_Ga": {"stable_charges_in_HSE06": [1], "charge_transition_levels": []}}, "states": [{"method": "HSE06, with r²SCAN's change to the finer mesh in its energy", "charge": 2, "stable_for_fermi_levels_eV": [0.0, 1.35], "net_spin_μB": 0, "structure": "One Sn lies on a 4-fold site of Ga, with 4 As at 2.58 to 2.60 Å. One Sn lies on a 4-fold site of Ga, with 4 As at 2.58 to 2.60 Å. Those two atoms are 4.11 Å apart.", "energy_eV": {"HSE06": -4488.88}, "of_which_Kumagai_Oba_correction_eV": 0.466, "nearest_atoms": ["Sn -1.45 0.00 1.45", "Sn 1.45 0.00 -1.45", "As 2.93 -1.53 -2.92", "As -2.92 -1.53 2.93", "As 0.08 1.47 2.93", "As 2.93 1.47 0.08", "As -0.08 1.48 -2.93", "As -2.93 1.48 -0.08", "As 0.00 -1.60 0.00"]}, {"method": "HSE06, with r²SCAN's change to the finer mesh in its energy", "charge": 0, "stable_for_fermi_levels_eV": null, "net_spin_μB": 0, "structure": "One Sn lies on a 4-fold site of Ga, with 4 As at 2.58 to 2.61 Å. One Sn lies between the sites, with 4 As at 2.62 to 3.34 Å and 3 Ga at 3.14 to 3.15 Å. A 4-fold site of Ga is empty, 3.90 Å from the Sn and 1.23 Å from the Sn. Those two atoms are 4.97 Å apart.", "energy_eV": {"HSE06": -4485.932}, "of_which_Kumagai_Oba_correction_eV": 0}, {"method": "HSE06", "charge": -1, "stable_for_fermi_levels_eV": null, "net_spin_μB": 1, "structure": "One Sn lies 0.61 Å from a 4-fold site of Ga, with 4 As at 2.62 to 2.87 Å and 1 Sn at 2.97 Å. One Sn lies 0.52 Å from a 4-fold site of Ga, with 4 As at 2.63 to 2.82 Å and 1 Sn at 2.97 Å. Those two atoms are 2.97 Å apart. Its largest moments, in μB, are 0.12 on As.", "energy_eV": {"HSE06": -4484.175}, "of_which_Kumagai_Oba_correction_eV": 0.013}], "search": {"charges_tried": [-2, -1, 0, 1, 2, 3, 4], "r2SCAN_relaxations_in_the_small_cell": 271, "r2SCAN_relaxations_in_the_main_cell": 25, "HSE06_relaxations": 9}, "host_crystal": {"lattice": "relaxed in r²SCAN", "primitive_cell_Å": ["2.8335 -2.8335 0.0000", "-2.8335 0.0000 -2.8333", "2.8335 2.8335 0.0000"], "atoms_Å": ["Ga 0.0000 0.0000 0.0000", "As 1.4167 -1.4167 -1.4167"], "static_permittivity_in_r2SCAN_xx_yy_zz": [13.6, 13.6, 13.6], "supercells": {"small": {"atoms": 64, "nearest_image_Å": 11.3}, "main": {"atoms": 216, "nearest_image_Å": 17.0, "matrix": [[3, 6, 3], [3, 0, 3], [3, 0, -3]], "k_point": [0.23, -0.23, -0.25]}, "large": {"atoms": 440, "nearest_image_Å": 23.7}}}, "run_times": ["search of many r²SCAN relaxations, four at a time, in the small cell, 9 runs (64 atoms): 607 to 2,015 s each on 16 vCPUs (AMD EPYC).", "r²SCAN relaxation, in the main cell: 72 s on 32 vCPUs (AMD EPYC).", "r²SCAN relaxation, in the main cell, 26 runs: 6 to 17 s each on one H100.", "HSE06 band edges, in the primitive cell (2 atoms): 15 s on 32 vCPUs (AMD EPYC).", "r²SCAN band edges, in the primitive cell, 2 runs (2 atoms): 6 to 25 s each on 32 vCPUs (AMD EPYC).", "HSE06 relaxation, in the main cell, 10 runs: 16 to 78 s each on one H100.", "r²SCAN single point, in the main cell on 2×2×2 k-points: 273 s on 32 vCPUs (AMD EPYC).", "r²SCAN single point, in the main cell on 2×2×2 k-points, 15 runs: 10 to 22 s each on one H100.", "r²SCAN single point, in the main cell, 6 runs: 5 to 8 s each on one H100.", "r²SCAN relaxation, in the large cell, 3 runs: 14 to 23 s each on one H100."]}